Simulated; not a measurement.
{"formula": "Ti", "space_group": "P6_3/mmc", "property": "the elastic constants, and the bulk, shear and Young's moduli", "method": {"name": "small strains, starting from the crystal as relaxed in r²SCAN+D4", "program": "our DFT code", "run_in": "r²SCAN+D4", "as_run": ["Our DFT code strained the relaxed crystal, in r²SCAN+D4."], "in_general": "The cell is strained slightly along each independent direction, its atoms are relaxed, and the elastic constants are read from the stresses, in the ground state's own method and magnetic order. The moduli are Hill's means for a dense polycrystal at 0 K. They say how a perfect crystal gives at first, and nothing of when it yields or breaks. Our DFT code, VASP or ABINIT gives the forces and stresses, and our own scripts fit the constants to them. Outside our DFT code they also relax the atoms, and they correct VASP's stress for its cutoff."}, "notes": ["Our DFT code strained the relaxed crystal, in r²SCAN+D4."], "structure": {"cell": {"a": 2.931, "c": 4.63}, "sites": [["Ti", "2c", "1/3", "2/3", 0.25]], "relaxed_in": "r²SCAN+D4", "starting_structure": "a measured one from the Crystallography Open Database"}, "values": {"bulk_modulus_in_GPa": 118, "shear_modulus_in_GPa": 54, "Young's_modulus_in_GPa": 140}, "notes_on_the_results": {"notes": ["Elastic constants in GPa (atoms relaxed under strains of about 2%, x along a and y in the plane of a and b): C₁₁ = 191, C₁₂ = 88.1, C₁₃ = 77.0, C₃₃ = 199, C₄₄ = 52.3.", "A polycrystal, by Hill's mean: bulk modulus 118 GPa, shear modulus 53.8 GPa, Young's modulus 140 GPa, Poisson's ratio 0.30.", "A scan of these strained cells with the program dftd4 found no sharp step in D4."]}, "run_times": {"this_calculation": ["Our DFT code, r²SCAN+D4 relaxation in a fixed cell for the elastic constants, 5 runs (2 atoms, 14,112 k-points): from 3 s (1 step) to 40 s (4 steps) on 16 vCPUs (AMD EPYC), summing to 77 s.", "dftd4, D4 dispersion coefficients under strain (2 atoms): 2 s on 4 vCPUs (AMD EPYC).", "Together these used 21 vCPU-minutes."]}}